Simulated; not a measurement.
{"formula": "V2WRu5", "space_group": "Pbam", "property": "relaxed structure and formation energy", "method": {"name": "r²SCAN", "program": "dft", "known_error": "On alloys and other crystals with few anions or none in our tests, it missed measured formation enthalpies by 0.05 eV per atom and volumes by 1.5% on average. Its competing phases and elements may have used any of our builds. Put on one zero, their energies agreed within 0.13 meV per atom in nine of ten, but about one magnetic run in fifty ended in another state."}, "notes": ["A learned potential took the relaxation's first steps, and DFT finished it. No distortion of lower symmetry was looked for, except any that an order of spins or orbitals brings, so the crystal may be unstable against one.", "The values with spin–orbit coupling rest on a further run, with no atom moved. All the others leave it out.", "The hull is built from a list of measured and predicted phases of these elements, in the same method. Most of those were relaxed by a learned potential and then loosely by DFT, which in a few left the potential's cell as it was.", "In our tests the cohesive energies of 22 transition metals missed by 0.4 eV per atom on average, and a compound carries its elements' errors in proportion.", "The states at the Fermi level are averaged over about 0.1 eV.", "A label such as Ru1 counts that element's sites, in the structure's order.", "The formation energy is relative to bcc V, bcc W and hcp Ru.", "Our list of phases has no other structure of this formula, so none was compared."], "values": {"formation_energy_eV_per_atom": -0.147, "energy_above_hull_meV_per_atom": 60, "cohesive_energy_eV_per_atom": 6.25, "band_gap_eV": 0.0, "states_at_fermi_level_per_eV_per_atom": 0.46, "unenhanced_sommerfeld_coefficient_mJ_per_K2_per_mol_of_atoms": 1.08, "density_g_per_cm3": 11.72, "volume_Å3_per_atom": 14.01, "magnetic_order": "none", "formation_energy_with_spin_orbit_eV_per_atom": -0.145, "band_gap_with_spin_orbit_eV": 0.0, "states_at_fermi_level_with_spin_orbit_per_eV_per_atom": 0.46, "dimensions_of_bonding": 3, "is_polar": false, "nearest_neighbours_Å": {"W–Ru": 2.47, "V–Ru": 2.49}, "neighbours": {"V": "10 Ru at 2.49 to 2.87 Å and 2 W at 3.14 Å", "W": "10 Ru (8 at 2.47 to 2.63 and 2 at 3.36 Å) and 4 V at 3.14 Å", "Ru1": "2 W at 2.63 Å, 4 V at 2.68 Å and 8 Ru (2 at 2.84, 4 at 2.88 and 2 at 3.05 Å)", "Ru2": "4 V at 2.49 to 2.82 Å, 2 W at 2.56 Å and 7 Ru at 2.81 to 2.97 Å", "Ru3": "2 W at 2.47 and 3.36 Å, 4 V (2 at 2.52 and 2 at 2.87 Å) and 8 Ru at 2.66 to 3.05 Å"}, "shortest_distances_of_other_pairs_Å": {"V–V": 3.38}, "lowest_mixture_of_other_formulas": [{"formula": "V3Ru5", "space_group": "Pbam", "share_of_atoms": 0.667, "formation_energy_eV_per_atom": -0.29, "structure_is_by_analogy": true}, {"formula": "WRu3", "space_group": "P6_3/mmc", "share_of_atoms": 0.278, "formation_energy_eV_per_atom": -0.051, "structure_is_from": "the Materials Project"}, {"formula": "W", "share_of_atoms": 0.056}], "energy_above_that_mixture_meV_per_atom": 60}, "structure": {"cell": {"a": 5.262, "b": 10.244, "c": 4.158}, "sites": [["V", "4g", 0.1538, 0.3553, 0], ["W", "2b", 0, 0, 0.5], ["Ru", "2d", 0, 0.5, 0.5], ["Ru", "4g", 0.1852, 0.1094, 0], ["Ru", "4h", 0.1343, 0.7687, 0.5]], "relaxed_in": "r²SCAN", "before_relaxation": {"source": "a calculated one from the Alexandria database", "space_group": "Pbam", "cell": {"a": 5.316, "b": 10.349, "c": 4.167}, "sites": [["V", "4g", 0.1553, 0.3551, 0], ["W", "2b", 0, 0, 0.5], ["Ru", "2d", 0, 0.5, 0.5], ["Ru", "4g", 0.1871, 0.11, 0], ["Ru", "4h", 0.1217, 0.7661, 0.5]]}}, "notes_on_the_results": {"notes": ["No lower state came from starting with parallel or opposed spins."]}, "run_times": {"relaxation_and_ground_state": ["The learned potential PET-OMat, first guess at the structure, which DFT may not use (16 atoms): 11 s on 4 vCPUs (AMD EPYC).", "r²SCAN single point, 3 runs (16 atoms): from 23 s (168 k-points, light settings) to 32 s (48 k-points, spin-polarised) on 4 vCPUs (Intel Xeon), summing to 82 s.", "r²SCAN single point, 10 runs: from 13 s (16 atoms, 400 k-points) to 49 s (32 atoms, 90 k-points, spin-polarised, light settings) on 16 vCPUs (Intel Xeon), summing to 4.1 min.", "r²SCAN relaxation (16 atoms, 180 k-points, 6 steps): 31 s on 16 vCPUs (Intel Xeon).", "r²SCAN single point with band energies (16 atoms, 210 k-points, bands at 197 k-points): 32 s on 16 vCPUs (Intel Xeon).", "r²SCAN single point with density of states (16 atoms, 108 k-points, 864-point k-mesh for the density of states): 19 s on 16 vCPUs (Intel Xeon).", "r²SCAN+SOC single point with density of states (16 atoms, 108 k-points, 864-point k-mesh for the density of states): 2.1 min on 16 vCPUs (Intel Xeon).", "Together these used 2.1 vCPU-hours."]}}